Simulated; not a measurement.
{"material": "amorphous SiO₂/largely crystalline HfO₂ with an oxide layer of 50% Po and 50% Th", "family": "dipole layers between amorphous silica and largely crystalline hafnia", "design": {"dopant": "Th", "codopant": "Po", "share": 50}, "added_cations_1e14_per_cm2": {"Po": 3.63, "Th": 3.63}, "method": "Learned potentials made this structure. NEP89 quenched the two films, and PET-MAD relaxed them, and then, with every mass set to 25 u, melted the middle of the stack at 5000 K, held it at 3200 K for 4.5 ps, cooled it to 1400 K in 9 ps and then to 100 K, and relaxed it. r²SCAN at 500 eV (PAW, Γ point, dipole correction) then relaxed it for up to 12 steps, towards 0.12 eV/Å. Atoms tagged 0 stayed where the potentials put them, and those tagged 2 moved as one body. The undoped stacks' and crystalline oxides' values were calculated beforehand in the DFT code, with the same PAW files. A threshold shift is the vacuum step of a blank, which is the same stack with a layer of HfO₂, less this stack's.", "check_against_measurements": "This method missed its check: for six elements, differences between mean shifts were 0.32 V off, where 0.25 was allowed and predicting no change gives 0.44. That supports a large change's direction, and not its size. The other quantities are unchecked. No measured shift was compared for Po. No measured shift was compared for Th.", "limits": "There is no silicon channel, gate metal or fixed charge, and the layer was put at the interface by hand. The potentials have no explicit long-range electrostatics. PET-MAD's energies favour large dipoles more than r²SCAN's do, so it probably exaggerates differences between layers. The slab's free faces can set its gap. The melt's height is fixed by an assumed volume for each oxide, which the added thickness mostly repeats.", "note": "This is one small glass. Its step scatters from glass to glass by 0.6 to 1.2 V, depending on the layer, so only the mean of many is a prediction. A state's shares are as the DFT code divides it among the atoms, and another division would give other shares.", "zero_of_the_shifts": "The blank only adds HfO₂ to HfO₂, which should shift nothing, yet its vacuum step lies 0.26 ± 0.05 V from that of the stack with no layer, for an unknown cause. So the zero of these shifts is unsure by about that much, and those from the blank were mostly more negative than the measured ones.", "threshold_shift_of_all_cells_V": {"mean": -0.834, "standard_error": 0.07, "cells": 127, "mean_from_the_stack_with_no_layer": -0.569}, "r2SCAN": {"vacuum_step_hafnia_less_silica_eV": -1.45, "slab_gap_eV": 3.22, "highest_filled_state_shares": {"Si": 0.0, "O": 0.94, "Hf": 0.04, "Po": 0.01, "Th": 0.01}, "lowest_empty_state_shares": {"Si": 0.01, "O": 0.46, "Hf": 0.04, "Po": 0.47, "Th": 0.02}, "threshold_shift_V": 0.488, "largest_force_left_eV_per_angstrom": 0.065, "dopants": {"Po": {"effective_coordination_number": 3.62, "oxygen_bond_angstrom": 2.095, "share_of_its_oxygens_on_Si": 0.31, "share_of_its_oxygens_on_Hf": 0.5}, "Th": {"effective_coordination_number": 5.23, "oxygen_bond_angstrom": 2.317, "share_of_its_oxygens_on_Si": 0.35, "share_of_its_oxygens_on_Hf": 0.41}}, "Si_O_Si_bridges": 40, "oxygens_on_one_Si": 16, "O_O_bonds": 0}, "structure_from_the_learned_potentials": {"cell_angstrom": [10.5, 10.5, 30.0], "elements": "Si O Si O O Si Si O Si O O O O Si O Si O O O O Si O Si O O Si Si Si O O O O Si O O Si O O O Si O O O Si O Si O O O O O O O Si Si O O O O O O O Si Si Si O Si O O Si O O Hf Hf Hf Hf Hf O O O Hf Hf O Hf Hf O O O O O O Hf O O O O O O Hf Hf O Hf O O O O O O Hf O O O Hf O Hf O Hf Hf O O O O O Hf O Hf O O O O O Hf Hf O Hf Hf O O O O O O O O Po O O O Th O O O Po Th O O O O O O Th Th O O O Po O Po", "tags": "111100101001000000000101111000010101001010100010101100110001111111110011222122222111221121121212111112121112121222121121221212121221122121112122111111111111111111111111", "positions_angstrom": [[7.358, 4.841, 9.25], [6.125, 10.065, 18.715], [1.472, 8.605, 15.831], [4.149, 6.596, 18.631], [0.617, 8.298, 5.914], [5.634, 7.336, 8.595], [5.986, 3.987, 11.924], [6.863, 6.361, 9.045], [7.79, 7.728, 19.616], [8.092, 10.269, 7.991], [0.619, 5.64, 6.05], [4.808, 7.902, 9.822], [3.835, 1.949, 5.424], [0.667, 4.243, 6.88], [4.625, 6.351, 7.769], [8.202, 0.136, 6.396], [4.425, 3.103, 7.666], [7.179, 9.641, 5.584], [0.771, 4.534, 8.479], [8.822, 2.155, 8.625], [4.677, 1.736, 8.504], [6.453, 4.09, 10.356], [8.435, 2.931, 7.258], [2.166, 8.699, 9.999], [8.752, 6.693, 11.847], [3.192, 5.573, 11.458], [2.623, 1.769, 10.879], [1.352, 7.004, 6.51], [7.817, 1.752, 6.273], [5.42, 7.312, 5.423], [9.778, 3.491, 6.558], [10.151, 9.603, 10.508], [3.579, 0.453, 6.067], [9.538, 1.071, 20.086], [2.006, 3.444, 6.448], [3.586, 8.426, 10.734], [9.753, 10.49, 5.916], [1.272, 7.04, 8.144], [9.154, 5.884, 14.697], [5.799, 8.831, 5.989], [5.704, 8.18, 13.3], [2.869, 7.014, 5.962], [4.127, 9.737, 11.424], [7.788, 0.97, 9.039], [6.238, 1.427, 8.828], [0.658, 9.84, 6.412], [8.845, 4.915, 9.838], [2.009, 0.063, 5.857], [0.418, 6.288, 10.476], [0.725, 9.852, 8.021], [8.101, 0.746, 10.606], [7.571, 9.784, 14.83], [3.978, 0.544, 7.645], [3.627, 3.347, 6.27], [1.078, 3.838, 12.381], [1.649, 0.721, 10.133], [5.976, 8.555, 7.582], [4.214, 4.76, 5.671], [7.401, 4.099, 7.781], [9.657, 0.25, 12.943], [1.698, 3.099, 11.064], [3.925, 1.956, 9.922], [9.594, 5.587, 11.101], [1.327, 5.851, 9.24], [9.026, 10.22, 11.552], [4.539, 4.815, 11.907], [1.022, 9.821, 9.643], [10.094, 4.386, 12.082], [4.566, 9.791, 5.506], [4.319, 6.324, 6.166], [10.313, 8.827, 15.458], [2.791, 5.522, 9.893], [6.883, 4.391, 23.046], [9.47, 2.638, 24.144], [4.22, 9.64, 24.137], [4.784, 3.282, 16.532], [9.472, 9.638, 24.142], [8.323, 0.891, 24.569], [5.474, 6.139, 22.561], [2.752, 6.14, 22.756], [1.636, 4.391, 23.048], [4.908, 6.23, 20.551], [4.387, 5.315, 15.952], [0.43, 2.599, 20.489], [9.469, 6.137, 24.143], [5.514, 4.394, 24.52], [2.042, 10.087, 16.182], [1.366, 4.34, 21.022], [0.264, 7.893, 24.51], [6.602, 6.397, 15.165], [7.082, 2.562, 19.109], [1.636, 7.891, 23.04], [7.758, 9.29, 11.987], [8.322, 4.391, 24.572], [4.098, 1.233, 20.282], [0.263, 4.386, 24.518], [9.406, 3.899, 17.369], [1.382, 0.823, 20.968], [2.542, 8.006, 18.93], [2.264, 0.728, 17.838], [6.673, 0.664, 20.943], [6.885, 7.886, 23.042], [4.654, 0.214, 14.437], [2.749, 2.643, 22.76], [1.065, 9.754, 18.752], [4.035, 4.535, 20.902], [3.965, 1.395, 17.057], [0.225, 2.633, 22.562], [5.082, 2.985, 20.227], [8.004, 6.137, 22.75], [8.3, 0.318, 17.21], [5.471, 2.649, 22.561], [6.887, 0.891, 23.042], [2.749, 9.641, 22.749], [0.072, 9.798, 20.418], [5.512, 0.892, 24.509], [7.915, 4.361, 18.923], [4.937, 9.964, 20.358], [8.323, 7.884, 24.569], [2.253, 8.008, 14.556], [7.999, 2.642, 22.755], [3.073, 7.894, 24.567], [1.012, 5.545, 18.657], [4.22, 2.642, 24.146], [1.063, 7.797, 20.57], [1.634, 0.89, 23.042], [3.912, 8.073, 20.671], [3.073, 0.889, 24.568], [8.785, 6.425, 19.705], [0.222, 9.642, 22.556], [5.514, 7.891, 24.513], [5.549, 6.535, 17.162], [7.77, 0.659, 19.193], [3.072, 4.394, 24.577], [4.222, 6.141, 24.146], [0.156, 5.826, 20.369], [5.472, 9.636, 22.554], [6.67, 7.756, 20.825], [9.495, 4.011, 20.156], [6.543, 4.79, 20.412], [0.229, 6.136, 22.563], [1.403, 2.587, 18.694], [0.263, 0.886, 24.516], [7.996, 9.638, 22.76], [0.906, 3.978, 17.161], [2.095, 5.122, 12.572], [1.766, 7.664, 17.11], [4.535, 3.571, 18.454], [5.685, 0.221, 12.551], [6.783, 4.797, 17.242], [6.875, 4.87, 12.991], [3.385, 7.177, 11.818], [9.327, 0.166, 15.347], [5.694, 10.434, 16.415], [8.694, 9.101, 19.727], [6.972, 7.456, 18.257], [5.946, 2.446, 12.353], [4.905, 8.134, 16.133], [6.262, 2.118, 15.983], [3.572, 9.664, 18.608], [7.905, 7.662, 13.583], [4.17, 6.97, 14.267], [3.216, 1.466, 12.357], [3.493, 3.088, 14.94], [0.998, 2.911, 13.689], [2.416, 1.532, 14.395], [1.171, 1.924, 16.346], [7.681, 4.628, 15.046]]}, "structure_after_r2SCAN": {"cell_angstrom": [10.5, 10.5, 30.0], "elements": "Si O Si O O Si Si O Si O O O O Si O Si O O O O Si O Si O O Si Si Si O O O O Si O O Si O O O Si O O O Si O Si O O O O O O O Si Si O O O O O O O Si Si Si O Si O O Si O O Hf Hf Hf Hf Hf O O O Hf Hf O Hf Hf O O O O O O Hf O O O O O O Hf Hf O Hf O O O O O O Hf O O O Hf O Hf O Hf Hf O O O O O Hf O Hf O O O O O Hf Hf O Hf Hf O O O O O O O O Po O O O Th O O O Po Th O O O O O O Th Th O O O Po O Po", "tags": "111100101001000000000101111000010101001010100010101100110001111111110011222122222111221121121212111112121112121222121121221212121221122121112122111111111111111111111111", "positions_angstrom": [[7.354, 4.84, 9.242], [5.941, 9.969, 18.608], [1.225, 8.55, 15.711], [3.987, 6.518, 18.506], [0.617, 8.298, 5.914], [5.634, 7.336, 8.595], [5.975, 3.932, 11.89], [6.863, 6.361, 9.045], [7.601, 7.636, 19.501], [8.092, 10.269, 7.991], [0.619, 5.64, 6.05], [4.807, 7.913, 9.818], [3.835, 1.949, 5.424], [0.667, 4.243, 6.88], [4.625, 6.351, 7.769], [8.202, 0.136, 6.396], [4.425, 3.103, 7.666], [7.179, 9.641, 5.584], [0.771, 4.534, 8.479], [8.822, 2.155, 8.625], [4.677, 1.736, 8.504], [6.452, 4.06, 10.33], [8.435, 2.931, 7.258], [2.149, 8.673, 9.979], [8.762, 6.687, 11.868], [3.182, 5.513, 11.418], [2.598, 1.758, 10.844], [1.352, 7.004, 6.51], [7.817, 1.752, 6.273], [5.42, 7.312, 5.423], [9.778, 3.491, 6.558], [10.142, 9.576, 10.503], [3.579, 0.453, 6.067], [9.348, 0.972, 19.968], [2.006, 3.444, 6.448], [3.562, 8.402, 10.714], [9.753, 10.49, 5.916], [1.272, 7.04, 8.144], [9.072, 5.794, 14.73], [5.799, 8.831, 5.989], [5.655, 8.146, 13.276], [2.869, 7.014, 5.962], [4.071, 9.703, 11.443], [7.788, 0.97, 9.039], [6.238, 1.427, 8.828], [0.658, 9.84, 6.412], [8.839, 4.931, 9.829], [2.009, 0.063, 5.857], [0.426, 6.285, 10.479], [0.725, 9.852, 8.021], [8.081, 0.721, 10.602], [7.376, 9.874, 14.674], [3.978, 0.544, 7.645], [3.627, 3.347, 6.27], [1.05, 3.798, 12.339], [1.627, 0.705, 10.113], [5.976, 8.555, 7.582], [4.214, 4.76, 5.671], [7.401, 4.099, 7.781], [9.584, 0.225, 12.929], [1.682, 3.095, 11.005], [3.921, 1.933, 9.92], [9.593, 5.589, 11.092], [1.322, 5.848, 9.23], [8.996, 10.176, 11.526], [4.536, 4.775, 11.875], [1.008, 9.801, 9.632], [10.076, 4.37, 12.052], [4.566, 9.791, 5.506], [4.319, 6.324, 6.166], [10.068, 8.852, 15.354], [2.791, 5.489, 9.858], [6.663, 4.297, 22.926], [9.25, 2.544, 24.024], [4.0, 9.546, 24.017], [4.64, 3.229, 16.43], [9.252, 9.543, 24.022], [8.103, 0.797, 24.45], [5.254, 6.044, 22.441], [2.532, 6.046, 22.637], [1.416, 4.297, 22.928], [4.682, 6.128, 20.443], [4.22, 5.276, 15.83], [0.232, 2.5, 20.375], [9.249, 6.042, 24.024], [5.294, 4.299, 24.401], [1.826, 10.017, 16.067], [1.148, 4.248, 20.901], [0.043, 7.799, 24.39], [6.507, 6.316, 15.12], [6.877, 2.465, 19.017], [1.416, 7.797, 22.92], [7.731, 9.229, 11.937], [8.102, 4.297, 24.452], [3.888, 1.13, 20.165], [0.043, 4.292, 24.398], [9.192, 3.811, 17.244], [1.181, 0.731, 20.853], [2.35, 7.93, 18.79], [2.054, 0.667, 17.713], [6.46, 0.567, 20.83], [6.665, 7.792, 22.922], [4.454, 0.133, 14.358], [2.529, 2.549, 22.64], [0.893, 9.683, 18.643], [3.808, 4.438, 20.778], [3.761, 1.316, 16.913], [0.005, 2.539, 22.442], [4.87, 2.89, 20.119], [7.784, 6.042, 22.63], [8.14, 0.249, 17.12], [5.25, 2.555, 22.441], [6.666, 0.796, 22.922], [2.529, 9.547, 22.629], [-0.114, 9.7, 20.3], [5.292, 0.798, 24.389], [7.704, 4.261, 18.828], [4.731, 9.864, 20.236], [8.103, 7.789, 24.45], [2.008, 7.95, 14.434], [7.778, 2.548, 22.636], [2.853, 7.8, 24.447], [0.82, 5.449, 18.524], [4.0, 2.548, 24.027], [0.857, 7.702, 20.439], [1.414, 0.796, 22.923], [3.683, 7.977, 20.554], [2.853, 0.795, 24.448], [8.568, 6.314, 19.612], [0.002, 9.548, 22.437], [5.294, 7.797, 24.393], [5.401, 6.455, 17.052], [7.579, 0.572, 19.097], [2.852, 4.3, 24.458], [4.001, 6.047, 24.026], [-0.043, 5.734, 20.237], [5.252, 9.542, 22.434], [6.46, 7.662, 20.688], [9.3, 3.906, 20.014], [6.32, 4.686, 20.309], [0.008, 6.042, 22.443], [1.211, 2.516, 18.586], [0.043, 0.792, 24.396], [7.776, 9.544, 22.64], [0.683, 3.881, 17.05], [2.091, 5.071, 12.546], [1.509, 7.602, 16.987], [4.312, 3.455, 18.349], [5.681, 0.143, 12.551], [6.554, 4.668, 17.149], [6.883, 4.792, 12.955], [3.354, 7.128, 11.77], [9.14, 0.216, 15.261], [5.49, 10.363, 16.34], [8.506, 9.0, 19.639], [6.838, 7.387, 18.109], [5.92, 2.392, 12.325], [4.746, 8.077, 16.056], [6.108, 2.053, 15.895], [3.392, 9.572, 18.469], [7.837, 7.612, 13.585], [4.002, 6.994, 14.2], [3.161, 1.449, 12.327], [3.356, 3.012, 14.861], [0.93, 2.827, 13.604], [2.346, 1.431, 14.292], [0.933, 1.83, 16.248], [7.586, 4.556, 14.985]]}, "run_times": ["melt and quench of 2 cells with the learned potential PET-MAD, 64 runs (168 atoms): 4,283 to 6,099 s each on 4 vCPUs (AMD EPYC).", "r²SCAN relaxation, 128 runs (168 atoms): 510 to 3,477 s each on 16 vCPUs (AMD EPYC, Intel Xeon).", "HSE06 single point, 4 runs (168 atoms): 760 to 1,526 s each on 16 vCPUs (AMD EPYC, Intel Xeon)."]}